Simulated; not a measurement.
{"title": "Dissociative adsorption, on bare TiN(100): GaEt₃ dissociates at its bond to Et", "sort": "dissociative adsorption", "process": "Steps of this sort occur in chemical vapour and atomic layer deposition. These molecules and this surface are one of many combinations that were calculated for comparison, and need not be a working process.", "equation": "GaEt₃ → GaEt₂* + Et*", "notation": "A star marks what is bound to the surface. Et is ethyl.", "surface": "bare TiN(100)", "molecules": ["GaEt₃, triethylgallium (TEGa)"], "series": [{"series": "on several surfaces: GaEt₃ dissociates at its bond to Et", "what_changes": "the surface", "here": "bare TiN(100)"}, {"series": "on bare TiN(100): MEt₃ dissociates at its bond to Et", "what_changes": "the central atom M", "here": "Ga"}, {"series": "on bare TiN(100): GaL₃ dissociates at its bond to L", "what_changes": "the ligand L", "here": "Et"}], "method": {"slab": "The slab was cut from the bulk crystal, with 4 atomic layers. The lowest 2 are held at the bulk's places. The cell has r²SCAN+rVV10's own lattice constants. For this record DFT relaxed all but the 52 held atoms of the slab's 104 (Ti₅₂N₅₂), in a periodic cell of 10.77 by 10.77 Å at 90° (1.16 nm²) that is 25 Å high.", "dft": "Plane-wave PAW DFT in our DFT code, with a cutoff of 510 eV (around which the plane waves fade out), a 3×3 mesh of k-points centred on Γ, Gaussian smearing of 0.2 eV and a dipole correction. Each gas is one molecule in a box, at the same cutoff. Structures were converged on r²SCAN+rVV10's own forces, to 0.03 eV/Å unless a doubt says otherwise, by our optimiser, in which a learned potential only chooses the next point. Each energy is then a single point with a search for lower electronic states, magnetic ones included. The values in rev-vdW-DF2 and RPBE are such single points on r²SCAN+rVV10's structures, and not those methods' own minima or saddles. RPBE has no dispersion term, so can put a state that dispersion binds, as it does a large adsorbed molecule, far too high.", "search": "Paths were searched with the potential PET-MAD (PET-MAD-S 1.6, learned from r²SCAN without spin), with D3(BJ) added. From 6 choices of reacting atoms it relaxed 293 poses with the bonds half made, tried to climb from 52 of them to saddles, and drove the bonds from 20 other starts, and found 33 paths, repeats included. The choices were of these sorts: with the molecule's Ga brought to an N atom bonded to five Ti, and its C to a Ti atom bonded to five N; over one Ti atom; with the molecule's Ga brought to a Ti atom bonded to five N, and its C to a Ti atom bonded to five N. A second learned potential made 175 further searches for saddles and relaxed 200 poses of the adsorbed gas. 8 of the lowest paths were then tried in DFT. The record gives one that runs downhill from the gas if there is one, and otherwise the lowest, preferring those without side reactions. Each saddle has a negative curvature in DFT, and was followed down on both sides. A lower path, or another reaction altogether, may exist. Any barrier between the gas and the path's start wasn't searched for in DFT.", "zero_point_terms": "They are harmonic, from the vibrations of 20 atoms at and around the reacting bonds, with all the others held. Each is for r²SCAN+rVV10's own states, and needn't suit a method whose value is between others. None is given for a value whose free molecule isn't wholly among those atoms.", "warnings": "The optimiser's points go through the program's interface for dynamics, which can warn of a trajectory's energy whenever the search jumps to an unrelated structure. A real change of electronic state at a given structure shows against its single point, and is then listed as a doubt."}, "known_errors": ["This sort of step missed our check against measurements. Against 10 barriers from the gas to the dissociation of H₂, CH₄ and NH₃ on elemental metals, derived from experiments, r²SCAN+rVV10 was off by 0.34 eV on average (55% of their mean size), and too low in 9. Of 24 differences over 0.3 eV between those cases, r²SCAN+rVV10 had the right sign in 24, and was off by 0.26 eV (35%) on average. Most of the references are for a rigid face, where ours relaxes. That of H₂ on Ru is on the way in from the gas, where ours is a later saddle. No precursor was checked.", "In 97 random steps of this kind, searched with one potential, a second search with twice the tries found a path more than 0.1 eV lower, or one with no barrier, in 16, where barriers averaged 0.9 eV. Three slower ones hadn't ended, and neither search can find a mechanism that wasn't among its routes.", "On our structures, mostly of non-metals, VASP's single points repeated 133 of r²SCAN+rVV10's barriers to 0.008 eV on average (1% of their mean size), and 159 reaction energies to 0.012 eV (1%). A finer k-mesh moved such values by under 0.01 eV on average (under 1%), and by 0.17 eV at most.", "Reactions weren't tested so.", "Energies are electronic ones, extrapolated to no smearing, with no zero-point, thermal or entropy terms and no spin–orbit coupling. They hold for this slab and coverage, and the slab's size wasn't varied for this case."], "doubts": ["Some of these results are doubtful; see the notes after them."], "reacting_bonds": {"site_and_mechanism": "over one Ti atom", "bonds_to_break": ["Ga105–C114"], "pairs_that_the_search_drew_together": ["Ga105–Ti82", "C114–Ti82"]}, "outcome": "One saddle was found on the path.", "values": [{"quantity": "barrier", "definition": "The energy of the saddle less that of the path's start.", "eV": {"r²SCAN+rVV10": 0.79, "rev-vdW-DF2": 0.76, "RPBE": 0.77}, "agreement": "The slab's 2 methods with dispersion span 0.03 eV, or 4% of r²SCAN+rVV10's value.", "zero_point_term_to_add_eV": {"r²SCAN+rVV10": -0.04}}, {"quantity": "saddle's energy from the gas", "definition": "The energy of the saddle less that of the reactants apart. It's negative where the saddle lies below the gas's level.", "eV": {"rev-vdW-DF2": -0.57, "RPBE": 1.22}}, {"quantity": "reverse barrier", "definition": "The energy of the saddle less that of the path's end.", "eV": {"r²SCAN+rVV10": 0.06, "rev-vdW-DF2": 0.01, "RPBE": 0.01}, "agreement": "The slab's 2 methods with dispersion span 0.05 eV.", "zero_point_term_to_add_eV": {"r²SCAN+rVV10": 0.01}}, {"quantity": "largest rise", "definition": "Each method's own largest rise from one state to a later one, between the reactants and the products, among the states that it calculated. In r²SCAN+rVV10 it's from the path's start to the saddle.", "eV": {"r²SCAN+rVV10": 0.79, "rev-vdW-DF2": 0.76, "RPBE": 1.22}, "agreement": "The slab's 2 methods with dispersion span 0.03 eV, or 4% of r²SCAN+rVV10's value.", "zero_point_term_to_add_eV": {"r²SCAN+rVV10": -0.04}}, {"quantity": "adsorption energy", "definition": "The energy of the path's start less that of the reactants apart. It's negative where the gas binds, before it reacts. Only places near the reacting sites were searched.", "eV": {"r²SCAN+rVV10": -1.71, "rev-vdW-DF2": -1.33, "RPBE": 0.45}, "agreement": "The slab's 2 methods with dispersion agree on the sign, and span 0.38 eV, or 22% of r²SCAN+rVV10's value. RPBE, without dispersion, has the opposite sign to r²SCAN+rVV10."}, {"quantity": "reaction energy", "definition": "The energy of the path's end less that of the reactants apart. It's negative where the step releases energy. The product is the minimum in which this path ends, and may not be the lowest.", "eV": {"rev-vdW-DF2": -0.58, "RPBE": 1.21}}], "rate_constants": {"about": "log₁₀ of rates in s⁻¹ over one saddle at one site, by harmonic transition-state theory. Each takes its method's energies, and r²SCAN+rVV10's quantum vibrations of the atoms that the zero-point terms cover, with those under 50 cm⁻¹ raised to that. The spread is that of the methods with dispersion. It isn't the whole error, since tunnelling, other paths, anharmonic motion and the other atoms' entropy are left out. None is given where a barrier is too low for the theory, or from a molecule that the method binds by under 3kT. They haven't been checked against measurements, and aren't rates of growth or etching.", "tables": [{"of": "From the path's start over the saddle. The molecule can desorb instead, so this doesn't rank gases by how readily they react.", "rates": [{"celsius": 100, "log10_per_second": {"r²SCAN+rVV10": 2.5, "rev-vdW-DF2": 2.8, "RPBE": null}, "spread_in_decades": 0.3}, {"celsius": 200, "log10_per_second": {"r²SCAN+rVV10": 4.6, "rev-vdW-DF2": 4.9, "RPBE": null}, "spread_in_decades": 0.3}, {"celsius": 300, "log10_per_second": {"r²SCAN+rVV10": 6.1, "rev-vdW-DF2": 6.3, "RPBE": null}, "spread_in_decades": 0.2}, {"celsius": 400, "log10_per_second": {"r²SCAN+rVV10": 7.1, "rev-vdW-DF2": 7.3, "RPBE": null}, "spread_in_decades": 0.2}]}, {"of": "Backwards from the path's end over the saddle.", "rates": [{"celsius": 100, "log10_per_second": {"r²SCAN+rVV10": 11.4, "rev-vdW-DF2": null, "RPBE": null}}, {"celsius": 200, "log10_per_second": {"r²SCAN+rVV10": 11.6, "rev-vdW-DF2": null, "RPBE": null}}, {"celsius": 300, "log10_per_second": {"r²SCAN+rVV10": 11.7, "rev-vdW-DF2": null, "RPBE": null}}, {"celsius": 400, "log10_per_second": {"r²SCAN+rVV10": 11.8, "rev-vdW-DF2": null, "RPBE": null}}]}]}, "notes": ["RPBE's values are less sure, since the program warned of the path's start, the saddle and the path's end (density in vacuum)."], "states": {"about": "All of these are r²SCAN+rVV10's, unless a key names another method. An atom's number is its place in the cell, and a bonded neighbour is any atom within about 1.3 times the sum of the covalent radii, which at a saddle can be a mere contact. Energies count from the surface before the step, with any arriving gas far away. An imaginary wavenumber is from DFT's curvature along a direction that the optimiser's model gave, so its size is a lower limit. Atoms' moments are Hirshfeld's. Where a molecule has no bound empty level, its LUMO is a state of its box. A d band's centre is taken from 10 eV below the Fermi level to 5 eV above. The dipole is the whole cell's, and is positive where its positive end is on top.", "in_order": [{"state": "the surface before the step", "is": "a minimum", "bonded_neighbours_Å": {"Ti82": "N69 2.00, N104 2.12, N95 2.12, N103 2.12, N94 2.12"}, "bader_charges_e": {"Ti82": 1.84}, "work_function_eV": 2.79, "d_band_centres_from_the_fermi_level_eV": {"Ti82": 0.6}, "dipole_e_Å": -0.14}, {"state": "the arriving gas", "is": "a molecule of GaC₆H₁₅", "lengths_Å": {"Ga105–C114": 1.97}, "bonded_neighbours_Å": {"Ga105": "C121 1.97, C114 1.97, C107 1.97", "C114": "H119 1.10, H118 1.10, C113 1.53, Ga105 1.97"}, "bader_charges_e": {"Ga105": 1.26, "C114": -0.36}, "homo_lumo_gap_eV": {"r²SCAN+rVV10": 4.79}}, {"state": "the path's start", "is": "a minimum", "energy_eV": -1.71, "lengths_Å": {"Ga105–C114": 2.06, "Ga105–Ti82": 2.86, "C114–Ti82": 2.67}, "bonded_neighbours_Å": {"Ti82": "N69 2.05, N95 2.07, N94 2.12, N104 2.13, N103 2.19, C114 2.67", "Ga105": "C107 2.01, C121 2.01, C114 2.06, N103 2.07", "C114": "H119 1.10, H118 1.10, C113 1.53, Ga105 2.06, Ti82 2.67"}, "bader_charges_e": {"Ti82": 1.84, "Ga105": 1.29, "C114": -0.43, "sum over the atoms from the gas": -0.17}, "work_function_eV": 2.89, "dipole_e_Å": -0.22, "other_bonds_since_the_reactants": "N103–Ga105 formed"}, {"state": "the saddle", "is": "a saddle", "lengths_Å": {"Ga105–C114": 3.02, "Ga105–Ti82": 3.19, "C114–Ti82": 2.25}, "imaginary_wavenumber_per_cm": 76, "bonded_neighbours_Å": {"Ti82": "N95 2.10, N94 2.12, N103 2.13, N104 2.14, N69 2.22, C114 2.25", "Ga105": "N103 1.99, C107 2.00, C121 2.00", "C114": "H118 1.09, H119 1.10, C113 1.53, Ti82 2.25"}, "bader_charges_e": {"Ti82": 1.93, "Ga105": 1.05, "C114": -0.35, "sum over the atoms from the gas": -0.36}, "moments_muB": {"cell": 0.57, "Ti82": -0.03, "Ga105": 0.14, "C114": 0.0}, "work_function_eV": 3.04, "dipole_e_Å": -0.32, "other_bonds_since_the_reactants": "N103–Ga105 formed"}, {"state": "the path's end", "is": "a minimum", "lengths_Å": {"Ga105–C114": 3.44, "Ga105–Ti82": 3.51, "C114–Ti82": 2.2}, "bonded_neighbours_Å": {"Ti82": "N95 2.10, N94 2.12, N104 2.13, N103 2.13, N69 2.25, C114 2.20", "Ga105": "C107 2.02, C121 2.03, N103 2.17", "C114": "H118 1.09, H119 1.10, C113 1.52, Ti82 2.20"}, "bader_charges_e": {"Ti82": 1.94, "Ga105": 0.78, "C114": -0.33, "sum over the atoms from the gas": -0.67}, "work_function_eV": 3.32, "dipole_e_Å": -0.5, "other_bonds_since_the_reactants": "N103–Ga105 formed"}]}, "structures": {"about": "Positions in Å of the reacting groups and the atoms that hold them, with the vacuum along +z. The slab is periodic in its plane, so two bonded atoms may be printed a cell apart. The minima and saddles are r²SCAN+rVV10's.", "the path's start": "N69 9.94 4.14 10.24; Ti82 10.00 4.15 12.30; N94 10.36 2.06 12.36; N95 12.03 4.56 12.36; N103 7.87 3.72 12.45; N104 9.53 6.23 12.38; Ga105 8.22 3.76 14.50; C106 8.05 1.89 16.70; C107 7.68 1.96 15.21; H108 7.58 2.70 17.26; H109 7.72 0.95 17.16; H110 9.12 1.96 16.86; H111 6.60 1.82 15.08; H112 8.14 1.10 14.70; C113 11.13 2.91 15.27; C114 10.20 4.09 14.96; H115 10.69 1.94 15.03; H116 12.07 2.99 14.69; H117 11.44 2.89 16.32; H118 9.91 4.58 15.90; H119 10.75 4.89 14.46; C120 5.72 4.87 15.66; C121 7.12 5.29 15.20; H122 5.78 4.11 16.45; H123 5.13 5.70 16.06; H124 5.14 4.43 14.85; H125 7.69 5.68 16.05; H126 7.03 6.18 14.55", "the saddle": "N69 9.94 4.14 10.25; Ti82 9.98 4.14 12.47; N94 10.35 2.05 12.35; N95 12.03 4.57 12.32; N103 7.89 3.73 12.45; N104 9.53 6.23 12.37; Ga105 7.48 3.69 14.39; C106 8.27 2.10 16.75; C107 7.89 1.95 15.28; H108 7.47 2.58 17.32; H109 8.44 1.12 17.22; H110 9.17 2.69 16.89; H111 7.01 1.31 15.17; H112 8.71 1.44 14.75; C113 11.45 3.08 15.11; C114 10.45 4.16 14.68; H115 11.03 2.08 15.00; H116 12.38 3.13 14.52; H117 11.79 3.19 16.15; H118 9.65 4.17 15.42; H119 10.92 5.15 14.79; C120 5.90 5.76 15.81; C121 7.29 5.50 15.22; H122 5.63 5.00 16.55; H123 5.84 6.73 16.31; H124 5.13 5.73 15.03; H125 8.05 5.54 16.01; H126 7.56 6.34 14.56", "the path's end": "N69 9.94 4.14 10.26; Ti82 9.99 4.15 12.50; N94 10.35 2.06 12.36; N95 12.03 4.57 12.30; N103 7.90 3.73 12.43; N104 9.53 6.22 12.37; Ga105 7.12 3.63 14.45; C106 8.33 2.15 16.76; C107 7.96 1.99 15.28; H108 7.45 2.42 17.35; H109 8.74 1.23 17.18; H110 9.08 2.93 16.91; H111 7.24 1.17 15.16; H112 8.87 1.70 14.72; C113 11.52 3.12 15.09; C114 10.51 4.17 14.64; H115 11.13 2.11 14.97; H116 12.47 3.19 14.52; H117 11.83 3.23 16.14; H118 9.62 4.10 15.27; H119 10.92 5.18 14.83; C120 6.03 6.11 15.70; C121 7.34 5.50 15.21; H122 5.60 5.53 16.51; H123 6.16 7.14 16.07; H124 5.28 6.13 14.90; H125 8.05 5.41 16.04; H126 7.86 6.20 14.53"}, "notes_on_the_results": {"doubts": ["The single point of the saddle has a force of 0.11 eV/Å, where the run that made its structure had 0.02. That run had no spin, and the single point has moments."]}, "run_times": ["search for the step's paths with the learned potential PET-MAD and D3(BJ) (126 atoms): 7,775 s on 16 vCPUs (AMD EPYC).", "first guesses at the step's saddles with the learned potential PET-MAD and D3(BJ) (126 atoms): 392 s on 16 vCPUs (Intel Xeon).", "searches for saddles and their ends with a learned potential, and not DFT, 3 runs (126 atoms): 52 to 282 s each on one shared H100.", "turning groups about their bonds, with no energies: 3 s on 4 vCPUs (AMD EPYC).", "relaxations with a learned potential, and not DFT, 2 runs (126 atoms): 33 to 56 s each on one shared H100.", "checks of the proposed structures with the learned potential PET-MAD and D3(BJ) (126 atoms): 162 s on 8 vCPUs (AMD EPYC).", "r²SCAN+rVV10 relaxation in our DFT code, with the learned potential PET-MAD choosing the steps, 5 runs (104 to 126 atoms): 171 to 351 s each on 16 vCPUs (AMD EPYC, Intel Xeon).", "r²SCAN+rVV10 single point in our DFT code, with a search for lower electronic states, 8 runs (104 to 126 atoms): 502 to 1,634 s each on 16 vCPUs (AMD EPYC, Intel Xeon).", "r²SCAN+rVV10 relaxation of a molecule in our DFT code, with the learned potential PET-MAD choosing the steps (22 atoms): 29 s on 8 vCPUs (AMD EPYC).", "r²SCAN+rVV10 single point of a molecule in our DFT code, with a search for lower electronic states (22 atoms): 38 s on 8 vCPUs (AMD EPYC).", "r²SCAN+rVV10 search for saddles and their ends in our DFT code, with the learned potential PET-MAD choosing the steps (126 atoms): 5,751 s on 16 vCPUs (AMD EPYC).", "search for the lowest product with the learned potential PET-MAD and D3(BJ) (126 atoms): 493 s on 16 vCPUs (AMD EPYC).", "rev-vdW-DF2 single point of a molecule in our DFT code, with a search for lower electronic states (22 atoms): 30 s on 8 vCPUs (AMD EPYC).", "RPBE single point of a molecule in our DFT code, with a search for lower electronic states (22 atoms): 20 s on 8 vCPUs (AMD EPYC).", "rev-vdW-DF2 single point in our DFT code, with a search for lower electronic states (104 atoms): 604 s on 16 vCPUs (AMD EPYC).", "RPBE single point in our DFT code, with a search for lower electronic states (104 atoms): 472 s on 16 vCPUs (AMD EPYC).", "rev-vdW-DF2 single points on 3 structures in our DFT code, with a search for lower electronic states (126 atoms): 834 s on 32 vCPUs (Intel Xeon).", "RPBE single points on 3 structures in our DFT code, with a search for lower electronic states (126 atoms): 919 s on 32 vCPUs (AMD EPYC).", "r²SCAN+rVV10 force constants by finite differences in our DFT code, 4 runs (104 to 126 atoms): 1,630 to 14,233 s each on 16 vCPUs (AMD EPYC, Intel Xeon).", "r²SCAN+rVV10 force constants by finite differences in our DFT code (22 atoms): 1,145 s on 8 vCPUs (AMD EPYC 9755)."]}